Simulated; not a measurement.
{"formula": "YZr3F15", "space_group": "P-1", "property": "relaxed structure and formation energy", "method": {"name": "r²SCAN", "program": "dft", "known_error": "On oxides and halides in our tests, it missed measured formation enthalpies by 0.07 eV per atom and volumes by 1% on average. Its competing phases and elements may have used any of our builds. Put on one zero, their energies agreed within 0.13 meV per atom in nine of ten, but about one magnetic run in fifty ended in another state."}, "notes": ["A learned potential took the relaxation's first steps, and DFT finished it. No distortion of lower symmetry was looked for, except any that an order of spins or orbitals brings, so the crystal may be unstable against one.", "The hull is built from a list of measured and predicted phases of these elements, in the same method. Most of those were relaxed by a learned potential and then loosely by DFT, which in a few left the potential's cell as it was.", "In our tests the cohesive energies of 22 transition metals missed by 0.4 eV per atom on average, and a compound carries its elements' errors in proportion.", "A label such as Y1 counts that element's sites, in the structure's order.", "The formation energy is relative to hcp Y (ferromagnetic in r²SCAN, unlike the real metal; the moments lower that metal by about 40 meV per Y atom), ω-Zr (lower in r²SCAN than its usual form) and F₂ molecules.", "The relaxed crystal is itself among the listed phases, one from the Materials Project.", "The gap of a halide in r²SCAN is typically 25 to 35% too narrow, by our tests."], "caution": "Some of these results are doubtful; see the notes after them.", "values": {"formation_energy_eV_per_atom": -4.138, "energy_above_hull_meV_per_atom": 0, "cohesive_energy_eV_per_atom": 5.95, "band_gap_eV": 6.55, "density_g_per_cm3": 4.29, "volume_Å3_per_atom": 13.21, "magnetic_order": "none", "dimensions_of_bonding": 3, "is_polar": false, "nearest_neighbours_Å": {"Zr–F": 1.99, "Y–F": 2.22}, "neighbours": {"Y1 and Y2": "8 F at 2.22 to 2.32 Å [YF₈ triangular dodecahedron]", "Zr1, Zr4, Zr5 and Zr6": "8 F at 2.02 to 2.29 Å [ZrF₈ triangular dodecahedron]", "Zr2 and Zr3": "6 F at 1.99 to 2.04 Å [ZrF₆ octahedron]", "F1, F3, F4, F6, F7, F8, F9, F10, F12, F16, F20, F22, F23, F26, F28 and F30": "1 Zr at 1.99 to 2.05 Å and 1 Y at 2.22 to 2.32 Å", "F2": "2 Zr at 2.01 and 2.29 Å (151° apart)", "F5, F11, F13, F14, F17, F18, F19, F21, F24, F25 and F29": "2 Zr at 2.02 to 2.27 Å (151 to 153° apart)", "F15 and F27": "2 Zr at 2.11 to 2.15 Å (176 to 179° apart)"}, "lowest_mixture_of_other_formulas": [{"formula": "ZrF4", "space_group": "P2_1/c", "share_of_atoms": 0.789, "formation_energy_eV_per_atom": -4.045, "structure_is_from": "the Materials Project"}, {"formula": "YF3", "space_group": "Pnma", "share_of_atoms": 0.21, "formation_energy_eV_per_atom": -4.486, "structure_is_from": "the Materials Project"}], "energy_above_that_mixture_meV_per_atom": 0}, "structure": {"cell": {"a": 8.091, "b": 8.089, "c": 16.194, "alpha": 100.18, "beta": 100.1, "gamma": 100.06}, "sites": [["Y", "2i", 0.1769, 0.3241, 0.1257], ["Y", "2i", 0.2514, 0.819, 0.5881], ["Zr", "2i", 0.1751, 0.32, 0.6259], ["Zr", "2i", 0.2484, 0.2467, 0.8747], ["Zr", "2i", 0.2491, 0.2543, 0.3767], ["Zr", "2i", 0.2519, 0.825, 0.0874], ["Zr", "2i", 0.3237, 0.7548, 0.3375], ["Zr", "2i", 0.324, 0.7464, 0.8389], ["F", "2i", 0.0057, 0.7719, 0.6406], ["F", "2i", 0.0063, 0.7744, 0.1392], ["F", "2i", 0.0318, 0.7483, 0.4759], ["F", "2i", 0.046, 0.7539, 0.9853], ["F", "2i", 0.0528, 0.6896, 0.3237], ["F", "2i", 0.0647, 0.6798, 0.8237], ["F", "2i", 0.1503, 0.0609, 0.5933], ["F", "2i", 0.1519, 0.0398, 0.092], ["F", "2i", 0.1808, 0.536, 0.5769], ["F", "2i", 0.1886, 0.5654, 0.0748], ["F", "2i", 0.2216, 0.9946, 0.3601], ["F", "2i", 0.2262, 0.2222, 0.2497], ["F", "2i", 0.2243, 0.2197, 0.7462], ["F", "2i", 0.2224, 0.9901, 0.8638], ["F", "2i", 0.2474, 0.529, 0.7323], ["F", "2i", 0.2571, 0.5494, 0.2367], ["F", "2i", 0.2774, 0.5043, 0.8894], ["F", "2i", 0.2738, 0.5121, 0.3891], ["F", "2i", 0.2758, 0.272, 0.5047], ["F", "2i", 0.2833, 0.2747, 0.0016], ["F", "2i", 0.3118, 0.8525, 0.2211], ["F", "2i", 0.3252, 0.843, 0.7323], ["F", "2i", 0.355, 0.82, 0.4672], ["F", "2i", 0.351, 0.8125, 0.9738], ["F", "2i", 0.4459, 0.3445, 0.6568], ["F", "2i", 0.4622, 0.3518, 0.1613], ["F", "2i", 0.464, 0.0371, 0.1195], ["F", "2i", 0.4737, 0.0416, 0.6341], ["F", "2i", 0.4946, 0.7291, 0.1145], ["F", "2i", 0.496, 0.7112, 0.6082]], "relaxed_in": "r²SCAN", "before_relaxation": {"source": "a calculated one from the Materials Project", "space_group": "P-1", "cell": {"a": 8.217, "b": 8.223, "c": 16.437, "alpha": 100.23, "beta": 100.2, "gamma": 100.19}, "sites": [["Y", "2i", 0.1767, 0.3227, 0.1255], ["Y", "2i", 0.2507, 0.8221, 0.5888], ["Zr", "2i", 0.1766, 0.3226, 0.6256], ["Zr", "2i", 0.2488, 0.2496, 0.8747], ["Zr", "2i", 0.2499, 0.2506, 0.376], ["Zr", "2i", 0.2516, 0.8233, 0.0876], ["Zr", "2i", 0.3233, 0.7512, 0.3377], ["Zr", "2i", 0.324, 0.7497, 0.8392], ["F", "2i", 0.0047, 0.7764, 0.6402], ["F", "2i", 0.0061, 0.7764, 0.1401], ["F", "2i", 0.0285, 0.7472, 0.4774], ["F", "2i", 0.0452, 0.7529, 0.9859], ["F", "2i", 0.0527, 0.6864, 0.3258], ["F", "2i", 0.0655, 0.684, 0.8249], ["F", "2i", 0.1519, 0.0638, 0.5933], ["F", "2i", 0.1548, 0.0397, 0.0914], ["F", "2i", 0.1818, 0.539, 0.5774], ["F", "2i", 0.187, 0.5648, 0.0761], ["F", "2i", 0.222, 0.9916, 0.36], ["F", "2i", 0.224, 0.2198, 0.2489], ["F", "2i", 0.2242, 0.2245, 0.7461], ["F", "2i", 0.2236, 0.994, 0.8633], ["F", "2i", 0.248, 0.5327, 0.7321], ["F", "2i", 0.2552, 0.5461, 0.2368], ["F", "2i", 0.2768, 0.5063, 0.8888], ["F", "2i", 0.2766, 0.5074, 0.3886], ["F", "2i", 0.2787, 0.2748, 0.5045], ["F", "2i", 0.2816, 0.278, 0.0013], ["F", "2i", 0.3127, 0.8484, 0.2213], ["F", "2i", 0.3223, 0.8454, 0.7321], ["F", "2i", 0.3495, 0.8139, 0.4671], ["F", "2i", 0.3496, 0.8149, 0.9735], ["F", "2i", 0.4462, 0.3472, 0.6573], ["F", "2i", 0.4615, 0.347, 0.1599], ["F", "2i", 0.4647, 0.0339, 0.1209], ["F", "2i", 0.4733, 0.0453, 0.6316], ["F", "2i", 0.4939, 0.7259, 0.1126], ["F", "2i", 0.4958, 0.7184, 0.6108]]}}, "notes_on_the_results": {"notes": ["Through its 8 F, each Y shares corners with 8 Zr. Through their 8 F, Zr1 and Zr4 to Zr6 each share corners with 3 Y and 5 Zr. Through its 6 F, Zr2 shares corners with 1 Y and 5 Zr (Zr–F–Zr 151 to 152°). Through its 6 F, Zr3 shares corners with 3 Y and 3 Zr (Zr–F–Zr 151 to 152°).", "Another structure of this formula, one from the Materials Project in space group C2/c, lies 1 meV per atom above the crystal, which counts as a tie, and has nearly the same volume.", "No moments survive from a start with parallel spins.", "Whether the band gap is direct is left open, since the calculated cell is nearly 2 copies of a smaller one, whose bands it folds together."]}, "run_times": {"relaxation_and_ground_state": ["The learned potential PET-MAD, first guess at the structure, which DFT may not use (76 atoms): 28 s on 4 vCPUs (Intel Xeon).", "r²SCAN single point, 2 runs (76 atoms): 19 s (40 k-points) and 38 s (12 k-points, spin-polarised) on 16 vCPUs.", "r²SCAN relaxation (76 atoms, 12 k-points, 5 steps): 14 s on 16 vCPUs (AMD EPYC).", "r²SCAN single point with band energies, 2 runs (76 atoms, 12 k-points): 24 s (bands at 37 k-points) and 68 s (bands at 52 k-points) on 16 vCPUs.", "Together these used 45 vCPU-minutes."]}}